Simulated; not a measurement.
{"formula": "LaNi4Bi12", "space_group": "Im-3", "property": "relaxed structure and formation energy", "method": {"name": "r²SCAN+rVV10", "program": "dft"}, "notes": ["A learned potential took the relaxation's first steps, and DFT finished it. No distortion of lower symmetry was looked for, except any that an order of spins or orbitals brings, so the crystal may be unstable against one.", "The hull is built from a list of measured and predicted phases of these elements, in the same method. Most of those were relaxed by a learned potential and then loosely by DFT, which in a few left the potential's cell as it was.", "In our tests the cohesive energies of 22 transition metals missed by 0.4 eV per atom on average, and a compound carries its elements' errors in proportion.", "Without spin–orbit coupling, which lowers free atoms of Tl, Pb, Bi and Po, the cohesive energy is too high.", "The states at the Fermi level are averaged over about 0.1 eV.", "The formation energy is relative to double hcp La, ferromagnetic fcc Ni and rhombohedral Bi.", "Our list of phases has no other structure of this formula, so none was compared."], "values": {"formation_energy_eV_per_atom": -0.126, "energy_above_hull_meV_per_atom": 32, "cohesive_energy_eV_per_atom": 3.33, "band_gap_eV": 0.0, "states_at_fermi_level_per_eV_per_atom": 0.62, "unenhanced_sommerfeld_coefficient_mJ_per_K2_per_mol_of_atoms": 1.46, "density_g_per_cm3": 10.75, "volume_Å3_per_atom": 26.19, "magnetic_order": "none", "formation_energy_with_spin_orbit_eV_per_atom": -0.09, "band_gap_with_spin_orbit_eV": 0.0, "states_at_fermi_level_with_spin_orbit_per_eV_per_atom": 0.61, "dimensions_of_bonding": 3, "is_polar": false, "nearest_neighbours_Å": {"Ni–Bi": 2.66, "La–Bi": 3.55}, "neighbours": {"La": "12 Bi at 3.55 Å [icosahedron]", "Ni": "6 Bi at 2.66 Å [octahedron, angles 86 to 94°]", "Bi": "2 Ni at 2.66 Å (129° apart), 2 Bi at 3.15 and 3.26 Å and 1 La at 3.55 Å"}, "lowest_mixture_of_other_formulas": [{"formula": "NiBi2", "space_group": "Pnnm", "share_of_atoms": 0.706, "formation_energy_eV_per_atom": -0.003, "structure_is_by_analogy": true}, {"formula": "LaBi2", "space_group": "C2/m", "share_of_atoms": 0.176, "formation_energy_eV_per_atom": -0.887, "structure_is_from": "our own calculations"}, {"formula": "Bi", "share_of_atoms": 0.118}], "energy_above_that_mixture_meV_per_atom": 32}, "structure": {"cell": {"a": 9.62}, "sites": [["La", "2a", 0, 0, 0], ["Ni", "8c", 0.25, 0.25, 0.25], ["Bi", "24g", 0, 0.1638, 0.3307]], "relaxed_in": "r²SCAN+rVV10", "before_relaxation": {"source": "a calculated one from the Alexandria database", "space_group": "Im-3", "cell": {"a": 9.748}, "sites": [["La", "2a", 0, 0, 0], ["Ni", "8c", 0.25, 0.25, 0.25], ["Bi", "24g", 0, 0.1647, 0.3303]]}}, "notes_on_the_results": {"notes": ["The values with spin–orbit coupling rest on a further run, with no atom moved. All the others leave it out. In our tests on four compounds of Pb, formation energies lay 0.12 eV per atom below measured enthalpies on average without the coupling, and 0.03 below with it. The coupling's change in the states at the Fermi level is only rough, above all near a band's edge, since its tetrahedra aren't corrected for the bands' curvature.", "The relaxed crystal is itself among the listed phases, one from Alexandria.", "No lower state came from starting with parallel or opposed spins."], "on_the_method": {"known_error": "On compounds with a large volume per atom in our tests, it missed measured formation enthalpies by 0.06 eV per atom and volumes by 1.7% on average. Its competing phases and elements may have used any of our builds. Put on one zero, their energies agreed within 0.13 meV per atom in nine of ten, but about one magnetic run in fifty ended in another state."}}, "run_times": {"relaxation_and_ground_state": ["The learned potential PET-OMat, first guess at the structure, which DFT may not use (17 atoms): 9 s on 4 vCPUs (AMD EPYC).", "r²SCAN+rVV10 single point, 3 runs (17 atoms): from 15 s (108 k-points, light settings) to 27 s (3×3×3 k-mesh, spin-polarised) on 4 vCPUs, summing to 65 s.", "r²SCAN+rVV10 single point, 7 runs: from 6 s (17 atoms, 5×5×5 k-mesh, spin-polarised, light settings) to 51 s (34 atoms, 54 k-points, spin-polarised, light settings) on 16 vCPUs, summing to 2.2 min.", "r²SCAN+rVV10 relaxation (17 atoms, 5×5×5 k-mesh, 5 steps): 8 s on 16 vCPUs (AMD EPYC).", "r²SCAN+rVV10 single point with band energies (17 atoms, 5×5×5 k-mesh, bands at 35 k-points): 11 s on 16 vCPUs (AMD EPYC).", "r²SCAN+rVV10 single point with density of states (17 atoms, 4×4×4 k-mesh, 8×8×8 k-mesh for the density of states): 15 s on 16 vCPUs (Intel Xeon).", "r²SCAN+rVV10+SOC single point with density of states (17 atoms, 4×4×4 k-mesh, 8×8×8 k-mesh for the density of states): 39 s on 16 vCPUs (Intel Xeon).", "Together these used 59 vCPU-minutes."]}}